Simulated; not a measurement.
{"formula": "Dy2O3", "space_group": "Ia-3", "property": "effective masses", "method": {"name": "r²SCAN without spin–orbit coupling or phonons, as the bare bands' conductivity masses, averaged over each edge's carriers at 300 K", "program": "Our DFT code and BoltzTraP2 26.3.1"}, "notes": ["The distance to the next band is the least at one k-point, among the states within 0.1 eV of the edge.", "Real 4f levels, which are left out, can lie within the gap, and then take the place of a band edge.", "Coordinates of k are in the reciprocal axes of the conventional cell.", "The remaining notes are on the crystal's structure and ground state.", "Dy is calculated as trivalent, with its 4f electrons held in the core, so their moment and levels are left out. Its PAW file is pslibrary's, regenerated with an added f projector that was set by agreement with VASP.", "The gap in r²SCAN is usually too narrow, but the 4f levels that are left out, above all Pr's and Tb's, can really lie inside a wide gap, and make the real one narrower still."], "caution": "Some of these results are doubtful; see the notes after them.", "values": {"electron_mass_mₑ": 0.51, "electron_density_of_states_mass_mₑ": 0.5, "effective_density_of_conduction_states_at_300_K_per_cm3": 8.8e+18, "conduction_bottom_at": "Γ", "distance_to_the_next_conduction_band_eV": 0.65, "hole_mass_mₑ": 4.5, "hole_density_of_states_mass_mₑ": 13, "effective_density_of_valence_states_at_300_K_per_cm3": 1.1e+21, "valence_top_at": "near k = (0.5, 0, 0)", "distance_to_the_next_valence_band_eV": 0.0}, "structure": {"cell": {"a": 10.598}, "sites": [["Dy", "8a", 0, 0, 0], ["Dy", "24d", 0.2825, 0, 0.25], ["O", "48e", 0.0986, 0.141, 0.6295]], "relaxed_in": "r²SCAN", "starting_structure": "a calculated one from the Materials Project"}, "ground_state": {"method": "r²SCAN", "program": "our DFT code", "energy_above_hull_meV_per_atom": 0, "magnetic_order_without_4f_moments": "none"}, "notes_on_the_results": {"notes": ["The remaining notes are on the crystal's structure and ground state.", "Only estimates put some other structures of this formula higher, so one may still be lower. They rest partly on a stored DFT result in VASP's r²SCAN+rVV10, shifted by a fit to the scale of our DFT code's r²SCAN, and partly on a structure that a learned potential relaxed, and DFT didn't."], "on_the_method": {"known_error": "We have no test on bands as narrow as its holes', whose masses depend strongly on the functional, and whose real carriers often hop as small polarons."}}, "run_times": {"this_property": ["Our DFT code, r²SCAN single point with band energies, 6 runs (40 atoms, 3×3×3 k-mesh): from 10 s (bands at 11 k-points) to 69 s (bands at 320 k-points) on 16 vCPUs (AMD EPYC), summing to 3.5 min.", "Our DFT code, r²SCAN single point with band energies (40 atoms, 3×3×3 k-mesh, bands at 1 k-point): 14 s on 4 vCPUs (AMD EPYC).", "BoltzTraP2, band interpolation and Boltzmann transport (40 atoms, 16 bands, 229 irreducible k-points): 9 s on 4 vCPUs (Intel Xeon).", "Together these used 57 vCPU-minutes."]}}